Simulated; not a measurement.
{"formula": "Na2SrGeS4", "space_group": "R3c", "property": "the gap and the moments in HISS, a hybrid with two range separations", "method": {"name": "a middle-range hybrid, starting from the crystal as relaxed in r²SCAN", "program": "dft", "run_in": "HISS", "in_general": "HISS has exact exchange only at middle range (Lucero et al., 2012). Spin–orbit coupling and zero-point motion are left out. Allowing for those, in our tests it usually beat HSE06 in main-group semiconductors above 1.5 eV (tetrahedral ones mostly within 0.3), copper and silver halides, and wide-gap ionic crystals, though there it stays too narrow. Narrower gaps were too wide, and transition-metal oxides' by up to 3 eV. The DFT code gives the levels and the moments, and our own scripts find the band edges among them.", "caveats": ["The authors of HISS fitted its three parameters partly to the band gaps of a small set of solids, and this crystal may have been among them."]}, "notes": ["The DFT code calculated the crystal as relaxed in r²SCAN, with no atom moved, in HISS, which has exact exchange only at middle range, on PBE: at most 36%, where two electrons are 0.8 Å apart, and none where they meet or are far apart."], "values": {"band_gap_by_HISS_in_eV": 4.37, "excess_of_the_least_direct_gap_over_the_band_gap_by_HISS_in_eV": 0}, "structure": {"cell": {"a": 23.673, "c": 6.948}, "sites": [["Na", "18b", 0.0064, 0.4648, 0], ["Na", "18b", 0.0673, 0.358, 0.8134], ["Sr", "18b", 0.145, 0.0103, 0.2739], ["Ge", "18b", -0.0003, 0.191, 0.7778], ["S", "18b", 0.002, 0.2532, 0.5322], ["S", "18b", 0.0082, 0.1064, 0.6821], ["S", "18b", 0.0741, 0.2534, 0.9915], ["S", "18b", 0.1852, 0.4258, 0.6112]], "relaxed_in": "r²SCAN", "starting_structure": "a measured one from the Crystallography Open Database"}, "notes_on_the_results": {"notes": ["Band gap (HISS): 4.37 eV, direct, at Γ. r²SCAN's own gap is 3.18 eV, and direct."]}, "run_times": {"this_calculation": ["HISS single point with band energies (48 atoms, 5 k-points, bands at 5 k-points): 5.2 min on 32 vCPUs (AMD EPYC)."]}}